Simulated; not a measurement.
{"formula": "PtTe", "space_group": "R-3m", "property": "sound speeds, the Debye temperature, and rough estimates of the thermal conductivity", "method": {"name": "Christoffel's equation for sound, starting from the crystal as relaxed in revPBE+D3", "program": "dft", "run_in": "revPBE+D3", "by_quantity": ["Debye temperature, longitudinal speed of sound, transverse speed of sound: revPBE+D3, from the elastic constants"], "in_general": "The elastic constants, from strained cells in the ground state's own method, give the speeds and the Debye temperature. Cahill's model gives the conductivity of a glass, and Slack's formula a rough one for the crystal, with no scattering calculated and the anharmonicity guessed from Poisson's ratio. In our test on 51 measured crystals, with r²SCAN's elastic constants, Slack's was typically off by a factor of 2.6, either way. The ground state's own program gives the stresses. Our own scripts fit the elastic constants to them, and apply the published formulas."}, "values": {"longitudinal_sound_speed_of_a_polycrystal_in_km/s": 3.34, "shear_sound_speed_of_a_polycrystal_in_km/s": 1.66, "Debye_mean_of_the_sound_speeds_in_km/s": 1.79, "highest_sound_speed_in_any_direction_in_km/s": 3.95, "lowest_sound_speed_in_any_direction_in_km/s": 1.17, "acoustic_impedance_of_a_polycrystal_in_MRayl": 41.3, "Debye_temperature_from_the_elastic_constants_in_K": 191, "least_lattice_thermal_conductivity_at_300_K_by_Cahill's_model_in_W/(m_K)": 0.46, "lattice_thermal_conductivity_at_300_K_by_Slack's_formula_in_W/(m_K)": null}, "structure": {"cell": {"a": 3.95, "c": 19.263}, "sites": [["Pt", "6c", 0, 0, 0.1286], ["Te", "6c", 0, 0, 0.3973]], "relaxed_in": "revPBE+D3", "starting_structure": "a measured one from the Crystallography Open Database"}, "notes_on_the_results": {"notes": ["Sound, from the elastic constants by the DFT code's revPBE+D3: in a polycrystal 3.34 km/s lengthwise and 1.66 in shear, from a bulk modulus of 92.3 GPa, a shear modulus of 34.2 GPa and a density of 12.35 g/cm³. Its acoustic impedance is 41.3 MRayl.", "The three waves' speeds in km/s are 3.57, 2.40 and 1.17 along a; 2.90, 2.01 and 2.01 along c. Over all directions they range from 1.17 to 3.95.", "Debye temperature: 191 K, from a mean speed of 1.79 km/s, which is over the single crystal's directions and weights the slowest waves most.", "Cahill's model gives 0.46 W/(m K) at 300 K for the conductivity that its lattice would have as a glass, which is roughly the least that it could have.", "In revPBE+D3 it is a metal, whose electrons carry and scatter heat, so Slack's estimate is left out."]}, "run_times": {"this_calculation": ["revPBE+D3 relaxation in a fixed cell for the elastic constants, 4 runs (4 atoms, 19×19×19 k-mesh): from 64 s to 82 s (both of those: 5 steps) on 16 vCPUs (AMD EPYC), summing to 4.7 min."]}}